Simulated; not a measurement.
{"formula": "Cs2PbPdCl6", "space_group": "Fm-3m", "property": "band gap", "method": {"name": "HSE06, without phonons or spin–orbit coupling", "program": "dft", "known_error": "In our one test on a magnet of a 4d or 5d metal HSE06's gap was about 2 eV wider than the measured one, and in 44 magnetic insulators of 3d metals it missed by 0.7 eV on average."}, "notes": ["Whether the gap is direct is judged in the zone of the magnetic cell, which is twice as large as the crystal's primitive cell and folds its bands.", "Spin–orbit coupling, which is left out, may change this gap.", "The remaining notes are on the crystal's structure and ground state.", "r²SCAN+rVV10 can choose the wrong magnetic order, or give one to a crystal that really has none."], "structure": {"cell": {"a": 10.586}, "sites": [["Cs", "8c", 0.25, 0.25, 0.25], ["Pb", "4a", 0, 0, 0], ["Pd", "4b", 0.5, 0.5, 0.5], ["Cl", "24e", 0.2636, 0, 0]], "relaxed_in": "r²SCAN+rVV10", "starting_structure": "a calculated one from the Open Quantum Materials Database"}, "values": {"band_gap_eV": 1.55, "gap_type": "indirect, but nearly direct", "least_direct_gap_eV": 1.58, "band_gap_with_spin_orbit_eV": null}, "ground_state": {"method": "r²SCAN+rVV10", "program": "dft", "energy_above_hull_meV_per_atom": 24, "band_gap_eV": 0.7, "band_gap_with_spin_orbit_eV": 0.61, "magnetic_order": "antiferromagnetic"}, "notes_on_the_results": {"notes": ["HSE06 with spin–orbit coupling isn't set up here for magnets. The change that the coupling makes in r²SCAN+rVV10 would leave a gap of 1.45 eV, but what it does to this partly filled shell there needn't hold in HSE06."]}, "run_times": {"this_property": ["HSE06 single point with band energies (20 atoms, 16 k-points, bands at 3 k-points, spin-polarised): 61 s on 16 vCPUs (Intel Xeon)."]}}